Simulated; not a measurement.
{"formula": "Sr2Zn2In", "space_group": "Cmmm", "property": "orbital make-up of the electronic states", "method": {"name": "r²SCAN, with Löwdin's projections of the states", "program": "our DFT code", "known_error": "In our tests on 61 crystals, our DFT code and VASP agreed within 0.05 eV on a centre and 1 point on a share nine times in ten, but another choice of orbitals often changes a share by 10 to 60% of itself, and typically moves a centre by 0.1 eV, or by 0.3 for an early metal's d and 0.7 for a metal's p."}, "notes": ["Our DFT code projects the states on free atoms' orbitals, made orthogonal by Löwdin's method, and our own script averages over energy, so counts and shares are approximate.", "A shell's centre is the mean energy of the middle 80% of its filled states, over all its element's atoms, and its marks are the means around their 10% and 90% points. Its count includes its share of the bonds, so a formally empty shell has one too.", "In our tests against measurement (in arXiv:1505.05245 and arXiv:2007.11150), r²SCAN put the d states of Zn and Cd 1.6 to 3.2 eV too high.", "Energies are from the Fermi level, and states are counted down to −17 eV. A shell may have gaps between its marks, so its centre is a mean and needn't be a level. Weight in a distant band can pull a mark far out, and the centre too.", "Densities of states are of both spins, and are converged to about 5%, except beside narrow peaks and in dips. Those at the Fermi level are averaged over about 0.1 eV, so beside a steep edge they take in its tail.", "The rest of the states lies in shells that aren't named, such as most elements' outer s, or in no orbital, as between the atoms. Most metals' empty p shells aren't projected on, so their neighbours' counts and shares take in part of that weight.", "The empty d shell of Sr is projected on for the shares, and not for the counts.", "The d shell of Sr is wide enough to take in part of the neighbours' states, so its weight at the Fermi level can be too high.", "These states are calculated without spin–orbit coupling, which would split In 5p."], "caution": "The crystal's structure or ground state is in some doubt; see the notes after the results.", "structure": {"cell": {"a": 4.481, "b": 14.988, "c": 4.184}, "sites": [["Sr", "4i", 0, 0.1239, 0], ["Zn", "4j", 0, 0.2935, 0.5], ["In", "2c", 0.5, 0, 0.5]], "relaxed_in": "r²SCAN", "starting_structure": "a calculated one from the Alexandria database"}, "values": {"filled_shells": {"Zn 3d": {"electrons_per_atom": 10.0, "centre_eV": -7.42, "lower_mark_eV": -7.7, "upper_mark_eV": -7.1}, "In 5s": {"electrons_per_atom": 1.7, "centre_eV": -5.12, "lower_mark_eV": -6.4, "upper_mark_eV": -2.5}, "In 5p": {"electrons_per_atom": 3.1, "centre_eV": -1.26, "lower_mark_eV": -3.6, "upper_mark_eV": -0.3}}, "states_at_the_fermi_level_per_eV_per_atom": 0.49, "mean_states_per_eV_per_atom_in_ranges_from_the_fermi_level": {"−1.5 to 0 eV": 0.56, "−0.3 to 0 eV": 0.51, "0 to 0.3 eV": 0.52, "0 to 1.5 eV": 0.6}, "shares_at_the_fermi_level_percent": {"Sr 4d": 46, "In 5p": 26, "In 5s": 1, "the rest": 27}, "states_at_the_fermi_level_per_eV_per_atom_of_its_element": {"Sr 4d": 0.56, "Zn 3d": 0.005, "In 5s": 0.036, "In 5p": 0.64}}, "ground_state": {"method": "r²SCAN", "program": "our DFT code", "energy_above_hull_meV_per_atom": 27, "magnetic_order": "none"}, "notes_on_the_results": {"notes": ["Within 1.5 eV of the Fermi level the density of states, per eV and atom and averaged over about 0.1 eV, is highest (0.74) at +0.50 eV. Within 1.5 eV of the Fermi level it is lowest (0.41) at −1.20 eV.", "The remaining notes are on the crystal's structure and ground state.", "Another structure of this formula, one from Alexandria in space group C2/c, lies 22 meV per atom below the crystal."]}, "run_times": {"this_property": ["Our DFT code, r²SCAN single point with density of states, 2 runs (5 atoms, 576 k-points, 3,600-point k-mesh for the density of states): 17 to 18 s each on 16 vCPUs (AMD EPYC).", "Of these, the runs added for the analysis of the shells (methods run: r²SCAN) used 4.5 vCPU-minutes.", "Of these, the runs added for the analysis of the Fermi level (methods run: r²SCAN) used 4.8 vCPU-minutes.", "A calculation may also rest on runs that weren't added for it."]}}